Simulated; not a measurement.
{"material": "amorphous Zr₅₉Y₃₁Ta₁₀ oxide", "nominal_atomic_percent": {"O": 65.46, "Ta": 3.45, "Y": 10.71, "Zr": 20.38}, "how_its_cells_were_made": "The learned potential PET-MAD-S 1.6 cooled 6 melts of about 99 atoms (starting temperature 3900 to 4400 K) at 90 to 290 K/ps, with its pressure corrected to DFT's, to 45% of their starting temperature, and then to 300 K in a few ps. VASP, in r²SCAN+rVV10 without spin, then relaxed each glass's atoms and volume at 0 K. Springs kept the hot anions from pairing. So fast a quench leaves more disorder than a real glass has, and the composition may really crystallise or unmix.", "cell": "Number 3 of 6. One cell's values scatter about the glass's.", "atoms_in_the_cell": {"O": 64, "Ta": 3, "Y": 11, "Zr": 20}, "structure": {"method": "A learned potential's quench, last relaxed in r²SCAN+rVV10 by our DFT code.", "cubic_cell_side_angstrom": 10.843, "positions_angstrom": {"O": [[7.96, 5.66, 3.46], [5.2, 0.24, 8.54], [4.97, 3.52, 2.11], [0.35, 9.04, 4.89], [5.25, 5.94, 0.37], [1.37, 4.95, 9.39], [0.6, 6.81, 1.02], [7.64, 6.97, 8.32], [10.46, 7.34, 9.36], [2.67, 1.05, 5.61], [9.25, 8.37, 2.91], [2.33, 6.8, 4.0], [10.21, 4.18, 2.23], [2.95, 6.27, 6.57], [3.27, 9.39, 4.98], [0.26, 0.44, 6.01], [6.05, 8.54, 5.05], [2.72, 10.54, 7.7], [2.23, 3.65, 6.49], [7.59, 7.77, 0.22], [7.21, 2.93, 3.41], [9.6, 0.14, 2.24], [0.4, 6.0, 7.04], [6.77, 8.82, 2.6], [5.98, 2.43, 10.68], [1.33, 8.43, 7.1], [9.88, 4.46, 10.1], [4.24, 9.21, 2.32], [9.99, 2.15, 4.02], [3.91, 4.73, 4.78], [5.24, 2.82, 6.47], [6.85, 0.05, 0.9], [4.58, 0.98, 2.87], [8.58, 8.81, 5.38], [8.6, 6.42, 6.0], [5.08, 8.64, 10.49], [7.15, 0.35, 3.65], [2.8, 10.49, 10.61], [9.56, 9.44, 10.72], [3.13, 1.9, 0.74], [0.42, 2.26, 8.31], [1.78, 1.34, 3.01], [10.64, 3.81, 5.85], [1.39, 9.51, 1.88], [3.82, 5.44, 8.75], [8.19, 1.63, 9.07], [4.93, 8.36, 7.73], [2.47, 4.39, 1.12], [2.57, 7.98, 9.57], [3.4, 2.42, 8.74], [10.65, 6.1, 4.38], [5.52, 6.71, 3.26], [6.36, 4.66, 8.63], [9.47, 9.04, 7.73], [8.32, 0.47, 6.34], [0.54, 2.4, 0.38], [8.31, 2.42, 1.05], [5.48, 0.21, 5.82], [8.77, 4.14, 7.89], [7.66, 4.02, 5.56], [0.53, 10.81, 9.49], [1.59, 3.76, 3.83], [7.51, 9.73, 9.05], [5.74, 5.79, 6.28]], "Ta": [[7.48, 5.26, 7.03], [8.76, 8.14, 9.47], [1.83, 9.96, 6.01]], "Y": [[7.91, 3.61, 9.96], [4.2, 7.25, 5.05], [0.89, 8.93, 10.65], [5.91, 4.66, 3.84], [0.66, 7.73, 2.99], [9.5, 10.63, 4.46], [9.82, 0.5, 8.05], [6.9, 9.51, 6.87], [4.24, 3.92, 10.56], [5.58, 6.76, 9.18], [7.01, 1.86, 5.4]], "Zr": [[5.42, 10.14, 3.84], [10.08, 2.09, 1.88], [8.38, 9.55, 1.48], [10.78, 4.16, 8.09], [1.04, 2.26, 5.13], [9.42, 4.42, 4.17], [10.24, 7.78, 6.34], [1.98, 6.58, 8.34], [2.92, 10.79, 1.82], [3.0, 3.01, 2.49], [1.76, 1.49, 9.84], [6.7, 0.6, 9.83], [4.1, 4.46, 6.91], [1.62, 5.32, 5.17], [6.41, 1.91, 1.94], [4.05, 1.27, 7.09], [7.67, 7.56, 4.03], [3.91, 9.46, 9.08], [0.51, 4.9, 0.56], [5.5, 7.69, 1.38]]}}, "density": {"method": "The volume that VASP's r²SCAN+rVV10 gave after the learned potential's quench.", "known_error": "It was 4% from the measured density (root mean square) in 45 oxide glasses and dense films.", "g_per_cm3": 5.69}, "thermal_conductivity": {"method": "Calculated by the harmonic theory of Allen and Feldman, in r²SCAN+rVV10 without spin, by our plane-wave PAW DFT code. That relaxed the cell's atoms again at its volume, to 0.003 eV/Å, and found its force constants by perturbation theory, at 500 eV and Γ. They were interpolated to 4×4×4 wavevectors, with the long-ranged forces of the Born charges. A mode's diffusivity sums its couplings to the others by the heat flux, and we gave that sum's delta function a Gaussian's standard deviation of 1.1 meV, which is four spacings of the lower half of the modes. The modes have Bose–Einstein statistics, and the structure is frozen at every temperature. Anharmonicity, the long free paths of sound waves, any electrons' heat and a film's interfaces are left out.", "known_error": "It usually reads low, and it failed its check on films. For about 55 bulk oxide glasses at room temperature, it gave a median 0.8 of the measured value, and 0.65 to 1.1 for eight in ten. About a quarter of those were measured as diffusivities, which we multiplied by our own heat capacities. For 19 oxide and nitride films the median was 0.8 too, but that range was 0.5 to 1.6, and it predicted the changes between one laboratory's films no better than assuming none. In–Zn and In–Ga–Zn oxides read 0.45 to 0.75, and no oxide of Hf or Zr could be checked. Other temperatures are nearly unchecked, and the cold values can be much lower still, as Si₃N₄'s was at 100 K.", "cautions": ["Some of these results are doubtful; see the notes after them."], "at_300_k_w_per_m_k": 1.02, "along_x_y_and_z_at_300_k_w_per_m_k": [0.996, 0.985, 1.08], "by_temperature_w_per_m_k": {"100 K": 0.521, "150 K": 0.72, "200 K": 0.858, "250 K": 0.954, "300 K": 1.02, "400 K": 1.1, "500 K": 1.14, "600 K": 1.17}, "notes_on_the_results": {"cautions": ["In this cell, some interpolated modes away from Γ are imaginary, and are left out."]}}, "dielectric_response": {"method": "Perturbation theory in r²SCAN+rVV10 by our DFT code, on a shifted 2×2×2 mesh, with the ions' part from the harmonic modes at Γ. One soft mode can dominate that part in a cell.", "known_error": "These weren't themselves checked against measurements. In 356 oxide cells both constants were a median 2% above those of a method in VASP, whose static constant erred by about 25% against measured oxides. That one was 1.6 to 1.8 times too high for five of nine films with much La or Zr, and only 0.4 to 0.6 of the four highest measured constants, those of Nb₂O₅, SrTa₂O₆, LaLuO₃ and a bismuth borate.", "electronic_dielectric_constant": 4.43, "static_dielectric_constant": 33.4, "mean_born_charges_e": {"O": -2.53, "Ta": 5.94, "Y": 3.9, "Zr": 5.05}}, "notes_on_the_results": {"remarks": ["2 of the 6 melts showed Bragg peaks at first, and ended amorphous only when cooled again, faster."]}, "run_times": ["r²SCAN+rVV10 relaxation, perturbation theory with a field and Allen–Feldman sums in our DFT code (98 atoms): 552 s on 16 vCPUs (AMD EPYC)."]}